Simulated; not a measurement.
{"formula": "SrZrF6", "space_group": "R-3m", "property": "band gap", "method": {"name": "HSE06, without phonons or spin–orbit coupling, but for the values that name the coupling", "program": "dft"}, "caution": "The crystal's structure or ground state is in some doubt; see the notes after the results.", "structure": {"cell": {"a": 7.281, "c": 7.406}, "sites": [["Sr", "3a", 0, 0, 0], ["Zr", "3b", 0, 0, 0.5], ["F", "18h", 0.1244, 0.8756, 0.6695]], "relaxed_in": "r²SCAN", "starting_structure": "a guess, made by putting other elements into a known structure and scaling its cell"}, "values": {"band_gap_eV": 8.61, "gap_type": "direct", "valence_top_at": "Γ", "conduction_bottom_at": "Γ", "least_direct_gap_eV": 8.61, "band_gap_with_spin_orbit_eV": 8.6}, "ground_state": {"method": "r²SCAN", "program": "dft", "energy_above_hull_meV_per_atom": 93, "band_gap_eV": 7.09, "magnetic_order": "none"}, "notes_on_the_results": {"notes": ["The gap with spin–orbit coupling is HSE06's, less the 0.01 eV that the coupling takes from the gap in r²SCAN on this structure.", "The remaining notes are on the crystal's structure and ground state.", "The crystal lies 93 meV per atom above another structure of this formula, one from the Materials Project in space group Cmme."], "on_the_method": {"known_error": "In our tests on 19 halides to which it gave over 6 eV, HSE06 was 2 eV narrower than the measured gap on average."}}, "run_times": {"this_property": ["HSE06 single point with band energies (8 atoms, 54 k-points, bands at 2 k-points): 9 s on 16 vCPUs (AMD EPYC).", "r²SCAN+SOC single point with band energies (8 atoms, 108 k-points, with a search for the band edges over many further k-points): 9 s on 16 vCPUs (AMD EPYC).", "Together these used 4.8 vCPU-minutes.", "Of these, the runs added for a study of the band edges with spin–orbit coupling (methods run: r²SCAN+SOC) used 2.4 vCPU-minutes.", "A calculation may also rest on runs that weren't added for it."]}}